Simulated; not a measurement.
{"material": "amorphous Y₀.₈Sr₀.₂O₁.₄ on Si", "family": "amorphous insulators on silicon, germanium and other cubic channels", "design": {"channel": "Si", "host": "Y", "guest": "Sr", "share": 0.2, "nitrogen": 0}, "what": "one periodic stack of amorphous Y₀.₈Sr₀.₂O₁.₄ and Si(001), with two interfaces", "formula": "Sr9Y36O79Si88", "method": "A stack is periodic, with two abrupt interfaces on Si(001), and has no native oxide, interlayer, hydrogen or fixed charge. The insulator has just enough extra anions to take the electrons of the faces' cut bonds. The insulator was melted and quenched between the faces by the learned potential PET-MAD, with every mass set to 25 u, under restraints that keep the channel whole, its back bonds free of anions, the anions apart and the film unpolarised. Then r²SCAN relaxed it for up to about eight steps at one k-point, with the channel's inner planes held, and lined up the two sides by the potentials at their atoms. The insulator's edges are medians over 6 cells of the glass alone, which PET-MAD quenched and r²SCAN relaxed. They are from PBE0 with 1/ε∞ of exact exchange, in one snapshot of PET-MAD's zero-point and 300 K vibrations. The channel's edges are HSE06's at r²SCAN's lattice, with the valence edge raised as spin–orbit coupling raises r²SCAN's. The code is our DFT code, but for the channel's lattice and spin–orbit shift and the glass's ε∞, which are VASP's.", "check_against_measurements": {"summary": "This method failed its check, against internal photoemission from one group on 12 channels and photoemission from seven groups on silicon. Between channels, a change in the insulator's conduction edge over the channel's valence edge was 0.68 eV off (root mean square), where 0.5 was allowed and predicting no change gives 0.70. A change of insulator was 0.69 eV off for electrons, against 0.64, and 0.87 for holes, against 0.92. Without silica, both were about twice as far off as predicting no change. Against internal photoemission, the conduction edges of insulators other than silica lay 0.5 eV too low on silicon, on average, and 0.5 eV too high on germanium. Barriers for holes were 0.7 eV too high on average, and Al₂O₃'s and HfO₂'s on silicon 0.9 to 2.3 eV too high. Nine of the alloy channels weren't compared, SiGe among them. The channel's gap, which the barrier for electrons subtracts, is unchecked, as are the density, the permittivity and the bonds.", "properties": {}}, "caveats": ["The potential feels no long-range field, and it sets where the ions near the interface end up, and so the interface's dipole. Melting eight pairs again in r²SCAN moved their mean barriers by up to 0.7 eV, and the standard errors leave that out.", "A stack has a gap if r²SCAN gives it over 0.3 eV at its one k-point. The others are averaged in, and the mean is unsound if they are the majority.", "By our own rule, a cell is partly crystallised if its cations' strongest Bragg peak is over half a perfect crystal's. Glassy ones have 0.15 to 0.4 of it, and some lie between.", "The hybrid's gaps of these glasses can miss those of real films by about 2 eV either way. Silica's is 9.9 eV against a measured 8.9 (Afanas'ev and Stesmans, 2000)."], "against_photoemission": "This very pair wasn't compared. In the check's Y₂O₃ on Si, the insulator's conduction edge over the channel's valence edge is 0.13 eV below the median of 2 series of measurements (whose values span 0.4 eV), and the barrier for holes is 0.14 eV below the median of 2 series of measurements (whose values span 0.8 eV). This design may miss by another amount.", "this_stack": {"electron_barrier_ev": 1.506, "hole_barrier_ev": 2.679, "r2scan_gap_at_one_k_point_ev": 1.162}, "mean_of_all_stacks": {"electron_barrier_ev": 1.334, "hole_barrier_ev": 2.851, "percent_with_a_gap": 100.0}, "partly_crystallised": false, "strongest_bragg_peak_of_the_cations": 0.405, "mean_atom_of_the_channel_faces": {"bonds_to_insulator_anions": 2.062, "bonds_to_insulator_cations": 0.0, "bonds_along_the_face": 0.0, "share_with_under_four_bonds": 0.0}, "largest_force_left_ev_angstrom": 0.118, "quench_ps": 13.8, "structure_from_learned_potential": {"lattice_angstrom": [[10.88, 0.0, 0.0], [0.0, 10.88, 0.0], [0.0, 0.0, 32.737]], "sites_fractional": [["Si", 0.9686, 0.9918, 0.4167], ["Si", 0.2787, 0.2618, 0.4152], ["Si", 0.0247, 0.5282, 0.4148], ["Si", 0.2204, 0.7491, 0.4217], ["Si", 0.5358, 0.0189, 0.4126], ["Si", 0.7284, 0.2378, 0.4136], ["Si", 0.4799, 0.4792, 0.4216], ["Si", 0.7783, 0.7674, 0.4155], ["Si", 0.1321, 0.3767, 0.376], ["Si", 0.3852, 0.1245, 0.3734], ["Si", 0.1192, 0.8834, 0.3763], ["Si", 0.3731, 0.6335, 0.3816], ["Si", 0.6195, 0.382, 0.3748], ["Si", 0.8704, 0.13, 0.3728], ["Si", 0.6373, 0.8743, 0.3727], ["Si", 0.8833, 0.6296, 0.3727], ["Si", 0.0029, 0.2542, 0.3335], ["Si", 0.2507, 0.0013, 0.3338], ["Si", 0.0042, 0.7562, 0.3317], ["Si", 0.2559, 0.5056, 0.3346], ["Si", 0.5029, 0.2533, 0.3316], ["Si", 0.7525, 0.0023, 0.3306], ["Si", 0.4993, 0.7496, 0.3351], ["Si", 0.7515, 0.5025, 0.3334], ["Si", 0.125, 0.125, 0.2908], ["Si", 0.375, 0.375, 0.2908], ["Si", 0.125, 0.625, 0.2908], ["Si", 0.375, 0.875, 0.2908], ["Si", 0.625, 0.125, 0.2908], ["Si", 0.875, 0.375, 0.2908], ["Si", 0.625, 0.625, 0.2908], ["Si", 0.875, 0.875, 0.2908], ["Si", 0.0, 0.0, 0.2492], ["Si", 0.25, 0.25, 0.2492], ["Si", 0.0, 0.5, 0.2492], ["Si", 0.25, 0.75, 0.2492], ["Si", 0.5, 0.0, 0.2492], ["Si", 0.75, 0.25, 0.2492], ["Si", 0.5, 0.5, 0.2492], ["Si", 0.75, 0.75, 0.2492], ["Si", 0.125, 0.375, 0.2077], ["Si", 0.375, 0.125, 0.2077], ["Si", 0.125, 0.875, 0.2077], ["Si", 0.375, 0.625, 0.2077], ["Si", 0.625, 0.375, 0.2077], ["Si", 0.875, 0.125, 0.2077], ["Si", 0.625, 0.875, 0.2077], ["Si", 0.875, 0.625, 0.2077], ["Si", 0.0, 0.25, 0.1662], ["Si", 0.25, 0.0, 0.1662], ["Si", 0.0, 0.75, 0.1662], ["Si", 0.25, 0.5, 0.1662], ["Si", 0.5, 0.25, 0.1662], ["Si", 0.75, 0.0, 0.1662], ["Si", 0.5, 0.75, 0.1662], ["Si", 0.75, 0.5, 0.1662], ["Si", 0.125, 0.125, 0.1246], ["Si", 0.375, 0.375, 0.1246], ["Si", 0.125, 0.625, 0.1246], ["Si", 0.375, 0.875, 0.1246], ["Si", 0.625, 0.125, 0.1246], ["Si", 0.875, 0.375, 0.1246], ["Si", 0.625, 0.625, 0.1246], ["Si", 0.875, 0.875, 0.1246], ["Si", 0.9981, 0.0015, 0.0842], ["Si", 0.2501, 0.2494, 0.0822], ["Si", 0.9967, 0.5022, 0.0803], ["Si", 0.249, 0.7477, 0.0822], ["Si", 0.4997, 0.9959, 0.0803], ["Si", 0.7505, 0.2489, 0.0837], ["Si", 0.4937, 0.5069, 0.0837], ["Si", 0.7457, 0.7498, 0.0829], ["Si", 0.1244, 0.3721, 0.0394], ["Si", 0.3754, 0.1249, 0.0385], ["Si", 0.1147, 0.8729, 0.0423], ["Si", 0.3819, 0.6356, 0.0394], ["Si", 0.6205, 0.3748, 0.0459], ["Si", 0.8758, 0.1254, 0.0419], ["Si", 0.6141, 0.8554, 0.0374], ["Si", 0.8633, 0.6289, 0.0386], ["Si", 0.0205, 0.2224, 0.9978], ["Si", 0.2225, 0.0127, 0.0014], ["Si", 0.9665, 0.7787, 0.9977], ["Si", 0.2765, 0.4831, 0.0026], ["Si", 0.4865, 0.2815, 1.0], ["Si", 0.7601, 0.9797, 0.0057], ["Si", 0.5613, 0.7239, 0.9754], ["Si", 0.72, 0.5067, 0.0015], ["O", 0.2763, 0.5188, 0.784], ["O", 0.4525, 0.1914, 0.5109], ["O", 0.3231, 0.6441, 0.6916], ["Sr", 0.7055, 0.5669, 0.8987], ["O", 0.5014, 0.7174, 0.8031], ["Y", 0.4431, 0.8765, 0.7702], ["O", 0.8085, 0.0868, 0.8887], ["O", 0.7718, 0.2917, 0.4581], ["O", 0.3762, 0.3771, 0.9853], ["O", 0.0514, 0.7057, 0.7967], ["Y", 0.6505, 0.1863, 0.5067], ["O", 0.7607, 0.3546, 0.8854], ["O", 0.8693, 0.8914, 0.9826], ["O", 0.4701, 0.9356, 0.7029], ["O", 0.7266, 0.9992, 0.5214], ["Y", 0.6158, 0.8368, 0.5007], ["O", 0.4475, 0.9006, 0.53], ["O", 0.369, 0.3754, 0.432], ["O", 0.9488, 0.0003, 0.5977], ["O", 0.4988, 0.5625, 0.8714], ["O", 0.2305, 0.1957, 0.4566], ["O", 0.1547, 0.9936, 0.6589], ["O", 0.279, 0.9433, 0.9613], ["Y", 0.6959, 0.4224, 0.6878], ["O", 0.6886, 0.0396, 0.966], ["O", 0.5432, 0.958, 0.8925], ["O", 0.3923, 0.4404, 0.5718], ["Y", 0.5185, 0.5214, 0.8057], ["Y", 0.8932, 0.1168, 0.7439], ["Y", 0.7466, 0.9091, 0.914], ["Y", 0.3215, 0.0073, 0.4919], ["Y", 0.9604, 0.0123, 0.5234], ["O", 0.4933, 0.9492, 0.4533], ["Y", 0.2895, 0.8459, 0.6792], ["O", 0.429, 0.2987, 0.8242], ["Sr", 0.8591, 0.2021, 0.6323], ["O", 0.025, 0.4155, 0.7998], ["O", 0.1637, 0.3954, 0.5152], ["Y", 0.4719, 0.3011, 0.6169], ["Y", 0.974, 0.3989, 0.7344], ["O", 0.8736, 0.8788, 0.4299], ["O", 0.6783, 0.7501, 0.9454], ["O", 0.6677, 0.3714, 0.535], ["O", 0.6094, 0.2158, 0.6631], ["Y", 0.9728, 0.8978, 0.6583], ["Y", 0.7628, 0.2357, 0.9345], ["Y", 0.3128, 0.5717, 0.62], ["Sr", 0.3809, 0.3923, 0.9013], ["Y", 0.1318, 0.5625, 0.8402], ["O", 0.3433, 0.3877, 0.6556], ["Y", 0.2368, 0.7355, 0.9462], ["O", 0.3437, 0.7796, 0.6175], ["O", 0.556, 0.0336, 0.7972], ["O", 0.5922, 0.5771, 0.9851], ["Sr", 0.13, 0.9302, 0.8032], ["O", 0.9674, 0.2636, 0.9532], ["O", 0.7218, 0.7007, 0.4558], ["Sr", 0.0068, 0.4915, 0.9335], ["O", 0.8345, 0.2785, 0.7052], ["O", 0.6697, 0.7086, 0.5507], ["O", 0.3461, 0.9078, 0.8298], ["Sr", 0.2055, 0.2133, 0.6835], ["O", 0.0677, 0.2092, 0.7444], ["O", 0.8755, 0.7409, 0.6287], ["Sr", 0.055, 0.6561, 0.5158], ["O", 0.079, 0.2484, 0.6178], ["O", 0.1217, 0.4834, 0.7041], ["O", 0.3552, 0.1556, 0.908], ["Sr", 0.542, 0.2281, 0.7607], ["Y", 0.4499, 0.9287, 0.5928], ["Y", 0.2174, 0.2992, 0.7942], ["O", 0.0006, 0.0693, 0.4576], ["O", 0.4433, 0.7512, 0.946], ["Y", 0.7941, 0.8437, 0.5799], ["O", 0.2051, 0.1319, 0.8313], ["Y", 0.0432, 0.2805, 0.4773], ["O", 0.5352, 0.495, 0.4672], ["O", 0.9557, 0.4671, 0.4538], ["O", 0.7875, 0.4468, 0.9622], ["Y", 0.4052, 0.0954, 0.8458], ["O", 0.9312, 0.8215, 0.531], ["O", 0.9336, 0.5786, 0.8654], ["O", 0.8714, 0.4342, 0.6184], ["O", 0.9578, 0.2248, 0.5319], ["O", 0.8952, 0.9627, 0.7886], ["O", 0.6288, 0.1312, 0.4307], ["Y", 0.8404, 0.3774, 0.8277], ["O", 0.3304, 0.2714, 0.7407], ["Y", 0.8573, 0.6981, 0.8162], ["O", 0.2456, 0.6985, 0.8828], ["Y", 0.159, 0.0804, 0.5971], ["O", 0.7274, 0.535, 0.8128], ["Y", 0.7565, 0.4895, 0.4842], ["O", 0.3645, 0.1094, 0.609], ["O", 0.1659, 0.0216, 0.5336], ["Y", 0.0287, 0.3917, 0.5721], ["Y", 0.7455, 0.0276, 0.8259], ["O", 0.2534, 0.8448, 0.7478], ["O", 0.1202, 0.6347, 0.4343], ["O", 0.8545, 0.536, 0.7054], ["O", 0.1623, 0.3956, 0.8796], ["Sr", 0.1323, 0.1806, 0.8996], ["Y", 0.4381, 0.764, 0.8671], ["O", 0.126, 0.1192, 0.9835], ["Y", 0.6293, 0.0205, 0.6737], ["O", 0.8313, 0.0131, 0.6883], ["Y", 0.3705, 0.3745, 0.5112], ["O", 0.0799, 0.749, 0.6857], ["O", 0.554, 0.2407, 0.9574], ["Y", 0.1622, 0.662, 0.7404], ["O", 0.7628, 0.8259, 0.8549], ["O", 0.2205, 0.5363, 0.96], ["O", 0.6005, 0.4629, 0.6307], ["O", 0.8842, 0.5184, 0.5342], ["O", 0.2492, 0.8239, 0.4626], ["O", 0.0302, 0.7233, 0.9571], ["Y", 0.4651, 0.0418, 0.9455], ["O", 0.1224, 0.5553, 0.601], ["Y", 0.7209, 0.5185, 0.5808], ["Y", 0.3596, 0.4612, 0.7169], ["Y", 0.9827, 0.5866, 0.6539], ["O", 0.7791, 0.21, 0.7932], ["O", 0.6385, 0.9467, 0.6142], ["O", 0.5529, 0.4451, 0.7384]]}, "structure_after_r2scan": {"lattice_angstrom": [[10.88, 0.0, 0.0], [0.0, 10.88, 0.0], [0.0, 0.0, 32.737]], "sites_fractional": [["Si", 0.9675, 0.99, 0.4163], ["Si", 0.2774, 0.2619, 0.4153], ["Si", 0.0239, 0.5269, 0.4143], ["Si", 0.2184, 0.7472, 0.4213], ["Si", 0.5349, 0.0177, 0.4124], ["Si", 0.7283, 0.2363, 0.4128], ["Si", 0.4798, 0.4768, 0.4207], ["Si", 0.7781, 0.7657, 0.4152], ["Si", 0.132, 0.376, 0.3759], ["Si", 0.3832, 0.1232, 0.3738], ["Si", 0.1186, 0.8822, 0.3763], ["Si", 0.3724, 0.6322, 0.3821], ["Si", 0.6192, 0.3805, 0.3744], ["Si", 0.8708, 0.1285, 0.3726], ["Si", 0.6357, 0.8725, 0.3729], ["Si", 0.8823, 0.6282, 0.3724], ["Si", 0.0026, 0.2535, 0.3332], ["Si", 0.2498, 0.0, 0.3335], ["Si", 0.0036, 0.7557, 0.3315], ["Si", 0.2562, 0.5055, 0.3345], ["Si", 0.5017, 0.2515, 0.3315], ["Si", 0.7515, 0.0008, 0.3306], ["Si", 0.4981, 0.7482, 0.3348], ["Si", 0.7509, 0.5016, 0.333], ["Si", 0.125, 0.125, 0.2908], ["Si", 0.375, 0.375, 0.2908], ["Si", 0.125, 0.625, 0.2908], ["Si", 0.375, 0.875, 0.2908], ["Si", 0.625, 0.125, 0.2908], ["Si", 0.875, 0.375, 0.2908], ["Si", 0.625, 0.625, 0.2908], ["Si", 0.875, 0.875, 0.2908], ["Si", 0.0, 0.0, 0.2492], ["Si", 0.25, 0.25, 0.2492], ["Si", 0.0, 0.5, 0.2492], ["Si", 0.25, 0.75, 0.2492], ["Si", 0.5, 0.0, 0.2492], ["Si", 0.75, 0.25, 0.2492], ["Si", 0.5, 0.5, 0.2492], ["Si", 0.75, 0.75, 0.2492], ["Si", 0.125, 0.375, 0.2077], ["Si", 0.375, 0.125, 0.2077], ["Si", 0.125, 0.875, 0.2077], ["Si", 0.375, 0.625, 0.2077], ["Si", 0.625, 0.375, 0.2077], ["Si", 0.875, 0.125, 0.2077], ["Si", 0.625, 0.875, 0.2077], ["Si", 0.875, 0.625, 0.2077], ["Si", 0.0, 0.25, 0.1662], ["Si", 0.25, 0.0, 0.1662], ["Si", 0.0, 0.75, 0.1662], ["Si", 0.25, 0.5, 0.1662], ["Si", 0.5, 0.25, 0.1662], ["Si", 0.75, 0.0, 0.1662], ["Si", 0.5, 0.75, 0.1662], ["Si", 0.75, 0.5, 0.1662], ["Si", 0.125, 0.125, 0.1246], ["Si", 0.375, 0.375, 0.1246], ["Si", 0.125, 0.625, 0.1246], ["Si", 0.375, 0.875, 0.1246], ["Si", 0.625, 0.125, 0.1246], ["Si", 0.875, 0.375, 0.1246], ["Si", 0.625, 0.625, 0.1246], ["Si", 0.875, 0.875, 0.1246], ["Si", 0.9988, 0.0015, 0.084], ["Si", 0.2505, 0.2496, 0.0823], ["Si", 0.9984, 0.5011, 0.0805], ["Si", 0.2498, 0.7462, 0.0825], ["Si", 0.5009, 0.9943, 0.08], ["Si", 0.7515, 0.2485, 0.0837], ["Si", 0.4945, 0.5068, 0.0839], ["Si", 0.7468, 0.749, 0.0827], ["Si", 0.1259, 0.3722, 0.039], ["Si", 0.3772, 0.1259, 0.039], ["Si", 0.1181, 0.8731, 0.0427], ["Si", 0.3838, 0.6374, 0.0395], ["Si", 0.6234, 0.3762, 0.0462], ["Si", 0.8765, 0.1261, 0.0413], ["Si", 0.6165, 0.8552, 0.0368], ["Si", 0.8674, 0.6287, 0.0389], ["Si", 0.0232, 0.2219, 0.998], ["Si", 0.2258, 0.0132, 0.0018], ["Si", 0.9711, 0.779, 0.9981], ["Si", 0.2793, 0.4834, 0.0033], ["Si", 0.4893, 0.282, 0.0006], ["Si", 0.7639, 0.9788, 0.0056], ["Si", 0.5664, 0.7256, 0.9757], ["Si", 0.7236, 0.5071, 0.0014], ["O", 0.278, 0.5169, 0.7835], ["O", 0.4504, 0.1882, 0.5109], ["O", 0.3243, 0.6417, 0.6917], ["Sr", 0.7088, 0.5655, 0.8988], ["O", 0.5063, 0.7166, 0.8027], ["Y", 0.4473, 0.8753, 0.7699], ["O", 0.8132, 0.0877, 0.8883], ["O", 0.7719, 0.2893, 0.4575], ["O", 0.3809, 0.3794, 0.9857], ["O", 0.0544, 0.7038, 0.7967], ["Y", 0.6485, 0.1831, 0.5056], ["O", 0.7562, 0.3518, 0.8855], ["O", 0.8734, 0.8904, 0.9825], ["O", 0.4732, 0.9317, 0.7027], ["O", 0.7248, 0.9974, 0.5225], ["Y", 0.6154, 0.8345, 0.5008], ["O", 0.4467, 0.8981, 0.53], ["O", 0.3702, 0.3731, 0.4326], ["O", 0.9509, 0.9982, 0.598], ["O", 0.5023, 0.5632, 0.8711], ["O", 0.2272, 0.1963, 0.4566], ["O", 0.1551, 0.9922, 0.6594], ["O", 0.2835, 0.9453, 0.9615], ["Y", 0.6987, 0.4187, 0.6869], ["O", 0.6923, 0.0383, 0.9656], ["O", 0.548, 0.9586, 0.8919], ["O", 0.3894, 0.4353, 0.5721], ["Y", 0.5237, 0.5203, 0.8058], ["Y", 0.8966, 0.1167, 0.7435], ["Y", 0.7492, 0.9097, 0.9134], ["Y", 0.3212, 0.0051, 0.4917], ["Y", 0.962, 0.0111, 0.5237], ["O", 0.4948, 0.9503, 0.454], ["Y", 0.2912, 0.8441, 0.6793], ["O", 0.4343, 0.2985, 0.8236], ["Sr", 0.8625, 0.198, 0.632], ["O", 0.0273, 0.4157, 0.8003], ["O", 0.1611, 0.3921, 0.5152], ["Y", 0.4724, 0.2987, 0.6172], ["Y", 0.9734, 0.3989, 0.735], ["O", 0.8732, 0.8768, 0.4298], ["O", 0.6822, 0.7505, 0.9447], ["O", 0.6666, 0.3687, 0.5341], ["O", 0.6086, 0.2137, 0.6643], ["Y", 0.9745, 0.8953, 0.6585], ["Y", 0.7669, 0.2348, 0.9351], ["Y", 0.3115, 0.5682, 0.6202], ["Sr", 0.3861, 0.392, 0.9014], ["Y", 0.1366, 0.5621, 0.84], ["O", 0.3445, 0.3864, 0.656], ["Y", 0.2426, 0.7362, 0.9465], ["O", 0.3455, 0.7773, 0.6177], ["O", 0.5608, 0.0334, 0.7966], ["O", 0.5971, 0.5779, 0.9843], ["Sr", 0.1346, 0.9293, 0.8029], ["O", 0.9716, 0.264, 0.953], ["O", 0.7234, 0.6995, 0.456], ["Sr", 0.0121, 0.4921, 0.9341], ["O", 0.8393, 0.2768, 0.7044], ["O", 0.6697, 0.7078, 0.5512], ["O", 0.351, 0.9085, 0.8291], ["Sr", 0.205, 0.2156, 0.6835], ["O", 0.0702, 0.211, 0.7453], ["O", 0.8777, 0.7395, 0.6286], ["Sr", 0.0518, 0.6543, 0.5159], ["O", 0.0803, 0.2458, 0.6173], ["O", 0.1212, 0.4802, 0.704], ["O", 0.36, 0.1553, 0.9072], ["Sr", 0.5445, 0.228, 0.76], ["Y", 0.4519, 0.9261, 0.5926], ["Y", 0.218, 0.2985, 0.7936], ["O", 0.9984, 0.0669, 0.4576], ["O", 0.4482, 0.7534, 0.9462], ["Y", 0.7946, 0.8431, 0.5801], ["O", 0.2101, 0.132, 0.831], ["Y", 0.0395, 0.2789, 0.477], ["O", 0.5381, 0.4971, 0.4658], ["O", 0.9545, 0.4656, 0.4533], ["O", 0.7912, 0.4464, 0.9622], ["Y", 0.4097, 0.0966, 0.8451], ["O", 0.9309, 0.8206, 0.5315], ["O", 0.9378, 0.5768, 0.8657], ["O", 0.8707, 0.4309, 0.6182], ["O", 0.9567, 0.2227, 0.5323], ["O", 0.9004, 0.9646, 0.7887], ["O", 0.6284, 0.1301, 0.43], ["Y", 0.8438, 0.3758, 0.8291], ["O", 0.3329, 0.2709, 0.7406], ["Y", 0.8614, 0.6951, 0.8168], ["O", 0.2502, 0.6998, 0.8828], ["Y", 0.1611, 0.0775, 0.5974], ["O", 0.7313, 0.5331, 0.8138], ["Y", 0.7554, 0.4867, 0.4834], ["O", 0.3664, 0.1057, 0.6097], ["O", 0.1668, 0.0199, 0.534], ["Y", 0.0277, 0.3892, 0.5717], ["Y", 0.7504, 0.0288, 0.8257], ["O", 0.2573, 0.8413, 0.7479], ["O", 0.1175, 0.6341, 0.4342], ["O", 0.8549, 0.5348, 0.7052], ["O", 0.1672, 0.3957, 0.8792], ["Sr", 0.1378, 0.1807, 0.8995], ["Y", 0.443, 0.7647, 0.8667], ["O", 0.1275, 0.1174, 0.9836], ["Y", 0.631, 0.0183, 0.6739], ["O", 0.8328, 0.0114, 0.6884], ["Y", 0.3665, 0.3703, 0.5111], ["O", 0.0826, 0.7464, 0.6852], ["O", 0.5562, 0.2395, 0.9581], ["Y", 0.164, 0.6594, 0.7401], ["O", 0.7681, 0.8263, 0.8543], ["O", 0.2251, 0.5377, 0.9604], ["O", 0.6023, 0.4581, 0.6302], ["O", 0.8831, 0.5148, 0.5339], ["O", 0.2476, 0.8222, 0.4624], ["O", 0.0355, 0.7241, 0.9574], ["Y", 0.4694, 0.0417, 0.9451], ["O", 0.1215, 0.5523, 0.6011], ["Y", 0.7209, 0.5152, 0.58], ["Y", 0.3638, 0.4603, 0.7171], ["Y", 0.9832, 0.5837, 0.6537], ["O", 0.7847, 0.211, 0.7929], ["O", 0.6398, 0.9467, 0.6145], ["O", 0.5571, 0.4436, 0.7381]]}, "definitions": "The barrier for holes is the channel's valence edge less the insulator's, and that for electrons is the insulator's conduction edge less the channel's. By our own rule, the glass's valence edge passes over one filled level for every 20 anions, which in oxides usually puts it 0.2 to 0.7 eV under the highest, and with nitrogen can put it further. Its conduction edge passes over up to as many empty levels that are spread over fewer than ten atoms.", "run_times": ["r²SCAN and HSE06 on the channel's crystal in our DFT code (8 atoms): 26 s on 16 vCPUs (Intel Xeon).", "melt, quench and vibrations of the glass with PET-MAD, 6 runs (96 atoms): 1,679 to 1,989 s each on 4 vCPUs (AMD EPYC).", "r²SCAN relaxation of the glass in our DFT code, 6 runs (96 atoms): 78 to 909 s each on 16 vCPUs (AMD EPYC, Intel Xeon).", "levels of the glass in our DFT code, once with HSE06 and twice with dielectric-dependent PBE0, 6 runs (96 atoms): 176 to 402 s each on 16 vCPUs (AMD EPYC).", "melt and quench of the insulator on the channel with PET-MAD, 10 runs (212 atoms): 587 to 1,055 s each on 16 vCPUs (AMD EPYC, Intel Xeon).", "r²SCAN relaxation of the stack in our DFT code, 10 runs (212 atoms): 117 to 245 s each on 16 vCPUs (AMD EPYC, Intel Xeon)."]}